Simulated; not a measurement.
{"formula": "BaIrZnAl2", "space_group": "P4/mmm", "property": "plasma frequency and Fermi velocity", "method": {"name": "r²SCAN", "program": "The DFT code and BoltzTraP2 26.3.1", "known_error": "In our tests on 28 metals, its plasma frequencies missed the measured ones by 13% in the median and were mostly too high, most of all in the magnets Fe and FeSn, at 1.7 and 2.6 times the measured."}, "notes": ["BoltzTraP2 interpolated the bands from 180 irreducible k-points. The sums over the Fermi surface are at 300 K, without spin–orbit coupling. The plasma frequency is Drude's, unscreened. All electrons are taken to have one mean free path λ, which isn't calculated. Correlations that make electrons heavier are left out.", "These are the figures of the magnetic order that is given, and can change much with that order."], "caution": "The crystal's structure or ground state is in some doubt; see the notes after the results.", "structure": {"cell": {"a": 4.785, "c": 4.971}, "sites": [["Ba", "1a", 0, 0, 0], ["Ir", "1d", 0.5, 0.5, 0.5], ["Zn", "1c", 0.5, 0.5, 0], ["Al", "2e", 0, 0.5, 0.5]], "relaxed_in": "r²SCAN", "starting_structure": "a calculated one from the Alexandria database"}, "values": {"plasma_frequency_eV": 2.72, "rms_fermi_velocity_1e5_m_per_s": 3.89, "resistivity_times_mean_free_path_1e-16_ohm_m2": 27.7, "lowest_plasma_frequency_eV": 2.61, "highest_plasma_frequency_eV": 2.78, "resistivity_times_mean_free_path_along_best_axis_1e-16_ohm_m2": 26.8, "resistivity_times_mean_free_path_along_worst_axis_1e-16_ohm_m2": 29.8, "spin_polarisation_of_current_percent": 15}, "ground_state": {"method": "r²SCAN", "program": "dft", "energy_above_hull_meV_per_atom": 67, "magnetic_order": "ferromagnetic"}, "notes_on_the_results": {"notes": ["The plasma frequency is 2.78 eV in the ab plane and 2.61 along c, with a root mean square of 2.72.", "The resistivity times λ is 26.8 × 10⁻¹⁶ Ω m² in the ab plane and 29.8 along c, with a harmonic mean of 27.7.", "The mean plasma frequency is 2.06 eV for the majority spin and 1.78 eV for the minority spin, which add in squares. In these sums the two spins have 0.17 and 0.26 states per eV and atom, with root-mean-square velocities of 4.72 and 3.25 × 10⁵ m/s. With one relaxation time, the current's spin polarisation is 15%, in favour of the majority spin.", "The remaining notes are on the crystal's structure and ground state.", "DFT often gives a metal weak moments that the real one lacks, so this one's may not be real."]}, "run_times": {"this_property": ["r²SCAN single point with band energies (5 atoms, 768 k-points, bands at 75 k-points, spin-polarised): 32 s on 4 vCPUs (Intel Xeon).", "r²SCAN single point with band energies, 2 runs (5 atoms, 768 k-points, spin-polarised): 9 s (bands at 180 k-points) and 22 s (bands at 320 k-points) on 16 vCPUs (Intel Xeon).", "BoltzTraP2, band interpolation and Boltzmann transport, 2 runs (5 atoms, 6 bands): 5 s (75 irreducible k-points) and 6 s (180 irreducible k-points) on 4 vCPUs (Intel Xeon).", "Together these used 11 vCPU-minutes."]}}